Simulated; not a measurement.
{"formula": "Na2CeNpCl8", "space_group": "P-1", "property": "refractive index and optical absorption", "method": {"name": "r²SCAN+U by independent particles, moved to HSE06's gap, without excitons, local fields, phonons or spin–orbit coupling", "program": "dft", "known_error": "We have no test on magnets, and in our tests on 54 other crystals with direct gaps over 1.2 eV, it missed the refractive index measured below the gap by 3% on average."}, "notes": ["Spin–orbit coupling, which is left out, splits a partly filled f shell, and may change the gap and this spectrum markedly.", "The onsets share the error of HSE06's gap. We have no test on such magnets, and in our tests on four magnetic dioxides of actinides HSE06 missed the measured gap by 0.3 eV on average.", "Coordinates of k are in the reciprocal axes of the conventional cell.", "The remaining notes are on the crystal's structure and ground state.", "A partly filled 5f shell has several states in r²SCAN, and a calculation can end in one that is up to 0.1 eV per atom above the lowest, with another gap and another ranking of the magnetic orders.", "The ground state's moments on neptunium are the spins alone, without the orbital moments that spin–orbit coupling brings. The real moments on neptunium, and their order, may be quite different, or they may vanish.", "An order of f orbitals can distort a crystal far more here than it really does.", "r²SCAN puts the filled 5f levels of neptunium too high and the empty ones too low, so the real gap may be much wider than r²SCAN's, as it was by 1.5 to 2 eV in our tests of three dioxides.", "With spin–orbit coupling a gap in r²SCAN+U is usually too narrow, so it needn't be nearer the real one than the gap without.", "r²SCAN+U can choose the wrong magnetic order, or give one to a crystal that really has none."], "caution": "The crystal's structure or ground state is in some doubt; see the notes after the results.", "structure": {"cell": {"a": 6.355, "b": 6.53, "c": 8.577, "alpha": 90.57, "beta": 90.61, "gamma": 92}, "sites": [["Na", "2i", 0.499, 0.4984, 0.749], ["Ce", "1a", 0, 0, 0], ["Np", "1b", 0, 0, 0.5], ["Cl", "2i", 0.2198, 0.8333, 0.7482], ["Cl", "2i", 0.2246, 0.8391, 0.2527], ["Cl", "2i", 0.2718, 0.3275, 0.4954], ["Cl", "2i", 0.2738, 0.3281, 0.9983]], "relaxed_in": "r²SCAN+U (U = 1 eV on Ce)", "starting_structure": "a calculated one from the Alexandria database"}, "values": {"refractive_index_at_long_wavelengths": 1.65, "electronic_permittivity": 2.73, "refractive_index_at_589_nm": 1.68, "refractive_index_at_589_nm_by_polarisation": {"at 39° from a": 1.63, "at 48° from b": 1.69, "at 26° from c": 1.71}, "birefringence_at_long_wavelengths": 0.075, "birefringence_at_589_nm": 0.086, "abbe_number": 38, "onset_of_direct_absorption_at_1_per_μm_eV": 3.49, "onset_above_band_gap_eV": 0.02, "onset_of_direct_absorption_at_10_per_μm_eV": 5.69, "direct_absorption_at_589_nm_per_μm": 0, "efficiency_of_an_ideal_solar_cell_0.5_μm_thick_by_direct_absorption_percent": 0.8}, "ground_state": {"method": "r²SCAN+U", "program": "dft", "energy_above_hull_meV_per_atom": 59, "magnetic_order": "ferromagnetic", "kind_of_order_is_decided_in_this_method": false}, "notes_on_the_results": {"notes": ["Every transition is moved up by 2.08 eV, which makes the least direct gap 3.47 eV, as in HSE06. That is also its band gap.", "The transition across r²SCAN+U's least direct gap, at the zone-boundary point k = (0, 0, 0.5), is forbidden or nearly so: its Kane energy 2|p|²/m is under 0.01 eV. No transition at that point up to 3.0 eV higher has a mean Kane energy of 1 eV.", "Some polarisation reaches 1 per μm at 3.47 eV, and each has done so by 4.56 eV. But they don't all reach it at once until 5.35 eV.", "Up to 10 eV, the mean ε₂, smoothed by 0.1 eV, has peaks of 0.25 at 3.8 eV, 0.29 at 4.7 eV, 0.57 at 5.8 eV and 3.3 at 8.6 eV.", "The shift exceeds the gap that it corrects, so the strength of the absorption near the edge is uncertain. Where that absorption is strong, the index is uncertain too, even at long wavelengths. In a magnet one shift for all transitions is crude, and those within an ion's own shell, which colour many such crystals, are missing. With Np, spin–orbit coupling could lower the edge by anything from almost nothing to about 1.2 eV, and no value from this spectrum is corrected for that. If p, d or f levels of Np form a band edge, spin–orbit coupling mixes them, which can brighten a weak or forbidden transition, though not one that parity forbids, and can shrink the spread between polarisations. r²SCAN+U misplaces the f levels of Ce and Np, so the transitions from or to them are unreliable.", "The remaining notes are on the crystal's structure and ground state.", "The magnetic order is undecided, since the lowest states are too close to rank with confidence."]}, "run_times": {"this_property": ["HSE06 single point with band energies, 2 runs (12 atoms, 24 k-points, bands at 5 k-points, spin-polarised): 8.2 to 8.9 min each on 16 vCPUs (Intel Xeon).", "PBEsol+U single point, 2 runs (12 atoms, 8 k-points, spin-polarised): 16 s to 3.6 min each on 4 vCPUs (Intel Xeon).", "PBEsol+U search for the lowest filling of the orbitals (12 atoms, 8 k-points, spin-polarised, light settings): 1.8 min on 4 vCPUs (Intel Xeon).", "r²SCAN+U single point with independent-particle optics, 2 runs (12 atoms, 120 k-points, spin-polarised): 3.6 min (1 k-point for the optics, 44 empty bands) and 19 min (87 empty bands, k·p interpolation between the k-points) on 16 vCPUs (Intel Xeon).", "Together these used 11 vCPU-hours."]}}